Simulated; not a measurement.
{"formula": "TiSn9O20", "space_group": "C2/m", "property": "point defect", "of": {"defect": "Sb on Sn's site", "site": ["Sn", "4i", 0.4012, 0, 0.9022]}, "method": {"name": "r²SCAN supercell at one k-point, searched from several starting structures in PBEsol, relaxed in VASP, given its energies by single points in our DFT code, corrected for its size, and set against HSE06's band edges", "program": "VASP 6.6.1 for the supercells' structures, with our DFT code for their energies, our DFT code for the band edges and the permittivity, and pydefect 0.10.1 for the correction", "known_error": "Twenty donors' levels were 0.15 eV from measured ones on average, but the seven deeper than 0.1 eV were 0.4 off and the worst 1.4; formation energies were 0.5 eV off for Schottky and Frenkel pairs, nearly all in halides, and a like calculation of neutral oxygen vacancies was 0.8 eV off. All those tests but the oxygen vacancies' had VASP's energies for the supercells, and not our DFT code's. The cells weren't relaxed again in our DFT code, which would usually change the energies only slightly."}, "notes": ["But for a few atoms, the crystal's cell is nearly 5 copies of a smaller one. The smaller cell's bands and phonon branches are folded into this one's zone, so a gap may be direct, or a state or mode lie at Γ, only by that folding.", "Only the nearest neighbours are listed, so longer bonds may be left out. In such a compound of Ti, HSE06's gap may be too wide as well as too narrow, and the levels' depths err with it. The edges' error also passes into the formation energies of charged states, and of those with a shallow or localised carrier.", "The remaining notes are on the crystal's structure and ground state.", "The gap in r²SCAN is typically 20 to 30% too narrow, by our tests."], "caution": "Some of these results are doubtful; see the notes after them.", "structure": {"cell": {"a": 14.379, "b": 6.705, "c": 7.425, "beta": 92.48}, "sites": [["Ti", "2a", 0, 0, 0], ["Sn", "2c", 0, 0, 0.5], ["Sn", "4i", 0.1976, 0, 0.1988], ["Sn", "4i", 0.1994, 0, 0.7015], ["Sn", "4i", 0.3992, 0, 0.4013], ["Sn", "4i", 0.4012, 0, 0.9022], ["O", "4g", 0, 0.2987, 0], ["O", "4i", 0.0565, 0, 0.2469], ["O", "4i", 0.1329, 0, 0.9428], ["O", "4i", 0.2599, 0, 0.4554], ["O", "4i", 0.338, 0, 0.1451], ["O", "4i", 0.4618, 0, 0.6567], ["O", "8j", 0.1009, 0.1946, 0.5952], ["O", "8j", 0.1999, 0.3056, 0.1976]], "relaxed_in": "r²SCAN", "starting_structure": "a calculated one from the Materials Project"}, "values": {"host_band_gap_eV": 3.27, "stable_charges": [1, 0], "transition_levels": [{"charges": "+1/0", "above_valence_band_eV": 3.25, "below_conduction_band_eV": 0.02, "kind": "shallow donor"}], "formation_energy_with_fermi_level_at_valence_band_top_eV": {"+1": -2.87, "0": 0.39}, "formation_energy_with_fermi_level_in_mid_gap_eV": -1.23, "growth_for_these_energies": {"favours_the_defect": "most", "chemical_potentials_from_elements_at_0_K_eV": {"Sb": -0.57, "Sn": -1.68}, "in_equilibrium_with": ["the phases into which the crystal would decompose, in its place", "solid SnO₂ from the Materials Project", "solid SbO₂ from the Materials Project"]}}, "ground_state": {"method": "r²SCAN", "program": "our DFT code", "energy_above_hull_meV_per_atom": 11, "magnetic_order": "none"}, "notes_on_the_results": {"notes": ["Charges from +1 to −1 were calculated, in a supercell of 90 atoms whose images lie 10.0 Å apart. There, at one mean-value k-point, away from Γ, VASP relaxed 13 defect structures with PBEsol, and then, with r²SCAN, the best at each charge that the defect held. A relaxation stops, often at its first step in the second functional, once it is predicted to gain under 4 meV more in the first or 8 meV in the second, and that gain is counted. One that runs out of steps may have up to 50 meV left. The size correction (after Kumagai and Oba) uses a static permittivity of 12.7 to 17.0 by axis. Of three sites it is on the one that is lowest at a charge of +1, by 0.04 and 0.11 eV in PBEsol. Its other charges were started only there, and on another site its levels may differ. Of the five sites that Sn has, only three were calculated.", "Aligned by the mean electrostatic potential, HSE06's valence-band top lies 0.87 eV below r²SCAN's, and its conduction-band bottom 0.17 eV above r²SCAN's, whose gap is 2.23 eV with the supercell's settings. These values leave out spin–orbit coupling, which hardly changes the ground state's gap. Unless it is said below, a deep level stays put while those edges move, so its depth changes by that edge's shift.", "The formation energies and levels are from single points in our DFT code with r²SCAN, at the same k-point, on the structures that VASP relaxed: the perfect cell's and the defect's at charges of +1 and −1. The elements' energies are our DFT code's too, as the chemical potentials are. The structures, the spins, the orbitals that decide which states count and the band masses are VASP's. So are r²SCAN's own gap and band edges above.", "The level (+1/0) is shallow: no deeper state of its electron was found by a search that began in PBEsol, and a hydrogen-like model with a calculated band mass of 0.27 free-electron masses binds it by roughly 0.017 eV.", "At a charge of +1, it has 6 O at 2.00 Å, where Sn had 6 O at 2.06 Å.", "These energies put the crystal 11 meV per atom above its competing phases of other formulas, which is within the functional's error, so it is taken as level with them, which narrows the chemical potentials' range or fixes them.", "At a charge of −1 the extra electrons spread widely from each of the search's usual starting structures that settled in PBEsol, whose conduction band lies too low. So four distorted starting structures were relaxed again at a k-point where that band lies 0.11 eV higher. The lowest structure that kept those electrons localised was relaxed in r²SCAN at the usual k-point, and kept them there too.", "With the Fermi level at the valence-band top, the formation energy is 4.56 eV at a charge of −1. By these runs that charge is never stable, and in a larger cell the defect may not keep it.", "O₂ is taken as no richer than at 1000 K and 1 bar, and all else is at 0 K. With the Fermi level less than 2.87 eV above the valence-band top its energy is below zero, so it would form until it had pushed the Fermi level back."]}, "run_times": {"this_property": ["Our DFT code, r²SCAN single point, 4 runs: from 18 s (30 atoms, 36 k-points) to 40 s (90 atoms, 1 k-point, charged cell) on 4 vCPUs (Intel Xeon), summing to 2.1 min.", "Our DFT code, HSE06 single point (30 atoms, 36 k-points): 89 s on 16 vCPUs (AMD EPYC).", "Our DFT code, r²SCAN single point with band energies (30 atoms, 50 k-points, bands at 4 k-points): 29 s on 4 vCPUs (Intel Xeon Platinum 8488C).", "Our DFT code, r²SCAN DFPT Γ-point phonons, permittivity and Born charges with their ground state (30 atoms, 48 k-points, further k-points of its own for the field's response): 3.4 min on 16 vCPUs (AMD EPYC).", "pydefect, finite-size charge corrections, 17 runs: 2 to 4 s each on 4 vCPUs, summing to 44 s.", "Its runs, timed or not, include those on the perfect crystal, and any on an element, but not those behind its hull of competing phases."]}}